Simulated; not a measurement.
{"formula": "Mn2ZrSe4", "space_group": "P4_122", "property": "refractive index and optical absorption", "method": {"name": "r²SCAN by independent particles, moved to HSE06's gap, without excitons, local fields, phonons or spin–orbit coupling", "program": "dft", "known_error": "We have no test on magnets, and in our tests on 54 other crystals with direct gaps over 1.2 eV, it missed the refractive index measured below the gap by 3% on average."}, "notes": ["HSE06 can hold up moments and open a false gap in a compound that is really a metal, as many with one d electron or a mixed valence are.", "The onsets share the error of HSE06's gap. In our tests on eight chalcogenides of divalent manganese, HSE06 missed the measured gap by 0.3 eV on average, and was about 1 eV too narrow in the one oxide.", "The remaining notes are on the crystal's structure and ground state.", "r²SCAN can choose the wrong magnetic order, or give one to a crystal that really has none."], "caution": "Some of these results are doubtful; see the notes after them.", "values": {"refractive_index_at_long_wavelengths": 2.93, "electronic_permittivity": 8.58, "refractive_index_at_589_nm": 3.44, "refractive_index_at_589_nm_by_polarisation": {"across c": 3.47, "along c": 3.37}, "birefringence_at_long_wavelengths": 0.015, "birefringence_at_589_nm": 0.093, "abbe_number": null, "onset_of_direct_absorption_at_1_per_μm_eV": 1.64, "onset_above_band_gap_eV": 0.73, "onset_of_direct_absorption_at_10_per_μm_eV": 2.04, "direct_absorption_at_589_nm_per_μm": 9.9, "efficiency_of_an_ideal_solar_cell_0.5_μm_thick_by_direct_absorption_percent": 18.6}, "structure": {"cell": {"a": 7.847, "c": 11.012}, "sites": [["Mn", "4a", 0, 0.2483, 0], ["Mn", "4c", 0.2484, 0.2484, 0.375], ["Zr", "4b", 0.5, 0.2364, 0], ["Se", "8d", 0.0125, 0.2485, 0.7557], ["Se", "8d", 0.2533, 0.4865, 0.9946]], "relaxed_in": "r²SCAN", "starting_structure": "a calculated one from the Alexandria database"}, "ground_state": {"method": "r²SCAN", "program": "dft", "energy_above_hull_meV_per_atom": 44, "magnetic_order": "ferrimagnetic"}, "notes_on_the_results": {"notes": ["Every transition is moved up by 0.53 eV, which makes the least direct gap 1.04 eV, as in HSE06. The band gap in HSE06 is 0.91 eV, and without a phonon or the flip of a spin nothing is absorbed between the two.", "The transition across r²SCAN's least direct gap, at Γ, is weak: its Kane energy 2|p|²/m is 0.55 eV, as a mean over polarisations (0.50 across c and 0.65 along c). That is summed over the 3 transitions within about 0.03 eV of the lowest. The first transition at that point whose mean Kane energy is 1 eV or more lies 1.24 eV higher.", "Direct absorption that is under 1 per μm, but can still matter in a thick piece, begins at the least direct gap of 1.04 eV.", "Some polarisation reaches 1 per μm at 1.34 eV, and at 1.68 eV all of them do, a spread of 0.34 eV. By axis, it is first reached at 1.68 eV across c and 1.34 eV along c.", "Up to 8 eV, the mean ε₂, smoothed by 0.1 eV, has peaks of 9.3 at 3.4 eV and 7.8 at 5.2 eV.", "Light of 589 nm lies above the direct gap, so the index there is the real part of a complex one, which we haven't tested and which can change fast with the wavelength. The mean index rises by 0.0041 from 656 to 486 nm, for an Abbe number of 591.6, which doesn't count, since the crystal absorbs at or near those wavelengths.", "Sunlight (AM1.5G) offers 52.1 mA/cm² above the band gap of 0.91 eV, of which a film 500 nm thick on a mirror, with no reflection at its front, absorbs 32.9 by direct transitions. With only the radiative loss of a perfect absorber with that gap, a film's efficiency would be 18.6%. That is as uncertain as the absorption near the edge.", "The shift exceeds the gap that it corrects, so the strength of the absorption near the edge is uncertain. Where that absorption is strong, the index is uncertain too, even at long wavelengths. In a magnet one shift for all transitions is crude, and those within an ion's own shell, which colour many such crystals, are missing.", "The remaining notes are on the crystal's structure and ground state.", "Calculated moments can open a gap as narrow as this crystal's in one that is really a metal, as r²SCAN's do in TaSe₂, though a real gap may also be wider."]}, "run_times": {"this_property": ["HSE06 single point with band energies, 2 runs (28 atoms, 18 k-points, bands at 4 k-points, spin-polarised): 3.7 to 4.5 min each on 32 vCPUs (Intel Xeon).", "PBEsol+U single point, 2 runs (28 atoms, 4 k-points, spin-polarised): 16 s each on 4 vCPUs (AMD EPYC).", "PBEsol+U search for the lowest filling of the orbitals (28 atoms, 4 k-points, spin-polarised, light settings): 20 s on 4 vCPUs (AMD EPYC).", "r²SCAN single point with independent-particle optics (28 atoms, 64 k-points, 396 bands, k·p interpolation between the k-points, spin-polarised): 4.9 min on 16 vCPUs (Intel Xeon).", "r²SCAN single point with independent-particle optics (28 atoms, 64 k-points, 1 k-point for the optics, 101 empty bands, spin-polarised): 96 s on 16 vCPUs (AMD EPYC).", "Together these used 6.2 vCPU-hours."]}}